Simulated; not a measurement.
{"formula": "BiAuS2", "space_group": "P2/c", "property": "relaxed structure and formation energy", "method": {"name": "r²SCAN+rVV10", "program": "dft"}, "notes": ["DFT took every step of the relaxation. No distortion of lower symmetry was looked for, except any that an order of spins or orbitals brings, so the crystal may be unstable against one.", "The values with spin–orbit coupling rest on a further run, with no atom moved. All the others leave it out. In our tests on four compounds of Pb, formation energies lay 0.12 eV per atom below measured enthalpies on average without the coupling, and 0.03 below with it.", "The hull is built from a list of measured and predicted phases of these elements, in the same method. Most of those were relaxed by a learned potential and then loosely by DFT, which in a few left the potential's cell as it was.", "In our tests the cohesive energies of 22 transition metals missed by 0.4 eV per atom on average, and a compound carries its elements' errors in proportion.", "Without spin–orbit coupling, which lowers free atoms of Tl, Pb, Bi and Po, the cohesive energy is too high.", "The formation energy is relative to rhombohedral Bi, fcc Au and orthorhombic S₈.", "Without spin–orbit coupling, the gap in r²SCAN+rVV10 of a compound of Pb, Bi or Po can be far wider than the real one, as it is in PbTe and Bi₂Te₃.", "With spin–orbit coupling a gap in r²SCAN+rVV10 is usually too narrow, so it needn't be nearer the real one than the gap without."], "caution": "Some of these results are doubtful; see the notes after them.", "values": {"formation_energy_eV_per_atom": -0.247, "energy_above_hull_meV_per_atom": 59, "cohesive_energy_eV_per_atom": 3.38, "band_gap_eV": 0.87, "gap_is_direct": false, "least_direct_gap_eV": 1.77, "density_g_per_cm3": 7.34, "volume_Å3_per_atom": 26.59, "magnetic_order": "none", "formation_energy_with_spin_orbit_eV_per_atom": -0.161, "band_gap_with_spin_orbit_eV": 0.4, "least_direct_gap_with_spin_orbit_eV": 1.2, "dimensions_of_bonding": 3, "is_polar": false, "nearest_neighbours_Å": {"Au–S": 2.28, "Bi–S": 2.66}, "neighbours": {"Bi": "6 S (2 at 2.66, 2 at 2.84 and 2 at 3.06 Å) [BiS₆ octahedron, uneven bonds, angles 75 to 98°]", "Au": "2 S at 2.28 Å (180° apart)", "S": "1 Au at 2.28 Å and 3 Bi (1 at 2.66, 1 at 2.84 and 1 at 3.06 Å)"}, "shortest_distances_of_other_pairs_Å": {"Au–Au": 3.52, "Bi–Au": 3.85, "Bi–Bi": 3.89}, "lowest_mixture_of_other_formulas": [{"formula": "Bi2S3", "space_group": "Pnma", "share_of_atoms": 0.625, "formation_energy_eV_per_atom": -0.454, "structure_is_from": "the Materials Project"}, {"formula": "AuS", "space_group": "C2/m", "share_of_atoms": 0.25, "formation_energy_eV_per_atom": -0.089, "structure_is_from": "our own calculations"}, {"formula": "Au", "share_of_atoms": 0.125}], "energy_above_that_mixture_meV_per_atom": 59}, "structure": {"cell": {"a": 7.018, "b": 4.33, "c": 7.037, "beta": 95.85}, "sites": [["Bi", "2e", 0, 0.3072, 0.25], ["Au", "2b", 0.5, 0.5, 0], ["S", "4g", 0.2138, 0.2547, 0.929]], "relaxed_in": "r²SCAN+rVV10", "before_relaxation": {"source": "a calculated one from the Alexandria database", "space_group": "P1", "cell": {"a": 4.111, "b": 7.703, "c": 7.721, "alpha": 95.31, "beta": 104.88, "gamma": 103.75}, "sites": [["Bi", "1a", 0, 0, 0], ["Bi", "1a", 0.2813, 0.4908, 0.0918], ["Au", "1a", 0.0879, 0.7575, 0.5473], ["Au", "1a", 0.4444, 0.2411, 0.5721], ["S", "1a", 0.2825, 0.7627, 0.8554], ["S", "1a", 0.5028, 0.2581, 0.8782], ["S", "1a", 0.504, 0.2316, 0.2842], ["S", "1a", 0.9181, 0.7309, 0.2359]]}}, "notes_on_the_results": {"notes": ["The crystal's relaxation began in space group P1 with 8 atoms in the primitive cell, and ended within 0.03 Å of the higher symmetry of space group P2/c.", "Through its 6 S, Bi shares edges with 6 Bi. That count leaves out Au.", "The strongest bonds, judged by their lengths, form a three-dimensional network, which would be layers without the Bi–S bonds of 3.06 Å or more.", "Started from a learned potential's guess instead, DFT relaxes the crystal into another form, which isn't clearly lower.", "Another structure of this formula, one built by analogy with a form of AgBiS₂, in space group P3_221, lies 4 meV per atom below the crystal, which counts as a tie, and its volume is about 8% smaller.", "No moments survive from a start with parallel spins.", "The band gap is indirect, from the zone-boundary point k = (0, 0.5, 0) to Γ. The least direct gap lies at Γ. Here k is in the reciprocal axes of the conventional cell."], "on_the_method": {"known_error": "On compounds with a large volume per atom in our tests, it missed measured formation enthalpies by 0.06 eV per atom and volumes by 1.7% on average. Its competing phases and elements may have used any of our builds. Put on one zero, their energies agreed within 0.13 meV per atom in nine of ten, but about one magnetic run in fifty ended in another state."}}, "run_times": {"relaxation_and_ground_state": ["The learned potential PET-MAD, first guess at the structure, which DFT may not use (8 atoms): 21 s on 4 vCPUs (Intel Xeon).", "r²SCAN+rVV10 single point, 3 runs (8 atoms): from 20 s (54 k-points) to 39 s (48 k-points, spin-polarised) on 4 vCPUs (Intel Xeon), summing to 95 s.", "r²SCAN+rVV10 relaxation, 8 runs (8 atoms): from 6 s (48 k-points, 6 steps) to 36 s (192 k-points, 8 steps) on 16 vCPUs, summing to 2.6 min.", "r²SCAN+rVV10 single point with band energies, 2 runs (8 atoms, 112 k-points): 11 s (bands at 44 k-points) and 13 s (bands at 319 k-points) on 16 vCPUs (Intel Xeon).", "r²SCAN+rVV10+SOC single point with band energies, 2 runs (8 atoms, 54 k-points): 13 s (with a search for the band edges over many further k-points) and 18 s (bands at 12 k-points) on 16 vCPUs (Intel Xeon).", "Together these used 63 vCPU-minutes."]}}